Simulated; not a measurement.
{"formula": "Ag4Au", "space_group": "C2/m", "property": "orbital make-up of the electronic states", "method": {"name": "r²SCAN, with Löwdin's projections of the states", "program": "our DFT code", "known_error": "In our tests on 61 crystals, our DFT code and VASP agreed within 0.05 eV on a centre and 1 point on a share nine times in ten, but another choice of orbitals often changes a share by 10 to 60% of itself, and typically moves a centre by 0.1 eV, or by 0.3 for an early metal's d and 0.7 for a metal's p."}, "notes": ["Our DFT code projects the states on free atoms' orbitals, made orthogonal by Löwdin's method, and our own script averages over energy, so counts and shares are approximate.", "A shell's centre is the mean energy of the middle 80% of its filled states, over all its element's atoms, and its marks are the means around their 10% and 90% points. Its count includes its share of the bonds, so a formally empty shell has one too.", "Energies are from the Fermi level, and states are counted down to −12 eV. A shell may have gaps between its marks, so its centre is a mean and needn't be a level. Weight in a distant band can pull a mark far out, and the centre too.", "Densities of states are of both spins, and are converged to about 5%, except beside narrow peaks and in dips. Those at the Fermi level are averaged over about 0.1 eV, so beside a steep edge they take in its tail.", "These states are calculated without spin–orbit coupling, which would split Au 5d.", "The remaining notes are on the crystal's structure and ground state.", "Another structure of this formula, one from Alexandria in space group I4/m, lies 5 meV per atom below the crystal."], "caution": "Some of these results are doubtful; see the notes after them.", "structure": {"cell": {"a": 9.638, "b": 2.906, "c": 7.099, "beta": 119.4}, "sites": [["Ag", "4i", 0.2006, 0, 0.7984], ["Ag", "4i", 0.4011, 0, 0.6008], ["Au", "2a", 0, 0, 0]], "relaxed_in": "r²SCAN", "starting_structure": "a calculated one from the Alexandria database"}, "values": {"filled_shells": {"Ag 4d": {"electrons_per_atom": 9.9, "centre_eV": -4.73, "lower_mark_eV": -6.2, "upper_mark_eV": -3.2}, "Au 5d": {"electrons_per_atom": 9.8, "centre_eV": -4.35, "lower_mark_eV": -6.2, "upper_mark_eV": -2.8}}, "states_at_the_fermi_level_per_eV_per_atom": 0.25, "mean_states_per_eV_per_atom_in_ranges_from_the_fermi_level": {"−1.5 to 0 eV": 0.24, "−0.3 to 0 eV": 0.24, "0 to 0.3 eV": 0.25, "0 to 1.5 eV": 0.25}, "shares_at_the_fermi_level_percent": {"Ag 4d": 12, "Au 5d": 6, "the rest": 83}, "states_at_the_fermi_level_per_eV_per_atom_of_its_element": {"Ag 4d": 0.037, "Au 5d": 0.069}}, "ground_state": {"method": "r²SCAN", "program": "our DFT code", "energy_above_hull_meV_per_atom": 8, "magnetic_order": "none"}, "notes_on_the_results": {"notes": ["Within 1.5 eV of the Fermi level the density of states, per eV and atom and averaged over about 0.1 eV, is highest (0.26) at +0.30 eV. Within 1.5 eV of the Fermi level it is lowest (0.22) at the lower end of that range.", "The rest of the states lies in shells that aren't named, such as most elements' outer s, or in no orbital, as between the atoms. At the Fermi level it is so large that the named shells are a poor description. Most metals' empty p shells aren't projected on, so their neighbours' counts and shares take in part of that weight."]}, "run_times": {"this_property": ["Our DFT code, r²SCAN single point with density of states (5 atoms, 13×13×13 k-mesh, 24×24×24 k-mesh for the density of states): 70 s on 16 vCPUs (AMD EPYC)."]}}